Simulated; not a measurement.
{"property": "hyperfine couplings of a paramagnetic defect, as ESR and ENDOR would see them", "host": "wurtzite GaN", "formula": "GaN", "defect": "F on a site of N next to a vacancy of Ga", "symbol": "F_N–v_Ga", "charge": 2, "spin_S": "3/2", "method": "Every coupling is calculated by DFT, and not measured, in the plane-wave PAW program VASP 6.6.1 (a patched build), with the tensors as in Szász, Hornos, Marsman and Gali (Phys. Rev. B 88, 075202). Each is under its method's name: the screened hybrid HSE06; DD-PBE0, an unscreened hybrid with a share of 1/ε∞ = 0.184 of exact exchange (with ε∞ from r²SCAN in our DFT code); the meta-GGA r²SCAN; or the GGA PBEsol. With less exact exchange a trapped carrier tends to spread further. The cell has 156 sites, on r²SCAN's lattice from our DFT code, with the Γ point alone, a cutoff of 405 eV and the PAW files F, Ga_d_GW and N. The starting structure and the spin came from an earlier search over sites, shapes and spins, in r²SCAN and HSE06 in our DFT code. HSE06 relaxed it at that spin, aiming at forces under 0.05 eV/Å. Each method was then made self-consistent at that one structure and spin, from HSE06's orbitals. To show the one k-point's error, which is probably smaller in the hybrids, PBEsol was also run on a 2×2×2 Monkhorst–Pack mesh. The contact term includes VASP's perturbative term for the core's polarisation at F and N, which VASP finds with a GGA's potential in every method. It leaves out the frozen core's polarisation at Ga. No zero-field splitting is given, since this method can't give one for spins on heavier atoms or on separate anions. The calculation is scalar-relativistic, with no spin–orbit coupling, and so has no g shift and no orbital term. It has no vibrations either. Nuclear spins, moments and abundances are from EasySpin's table, after Stone (IAEA INDC(NDS)-0658 and 0650).", "lab_check": "For nuclei other than transition-metal guests' own, the method passed its check against 73 measured couplings of 45 centres: HSE06's median error in a coupling's size was 7%, with 65 within 30%. DD-PBE0's was 7%, r²SCAN's 10% and PBEsol's 19%. HSE06's median error in 16 measured quadrupole couplings' sizes was 8%, and 58 of 71 centres had the point group of their source's model. Signs weren't checked, and many of the measured values were read from abstracts or from others' tables. Another 8 measured centres have no finished calculation.", "known_error": "In tests in HSE06 on a few centres, the largest coupling of the atom with the most spin changed by up to 7% in a cell twice as large (5 centres, in SiC, AlN, Si₃N₄ and HfO₂), by up to 3% with a higher cutoff and finer grids (9 centres), and by under 1% when relaxed further (10). In the first two of those tests, weaker couplings changed by up to 11% and 6%. All of those were at the Γ point. For five more centres in smaller cells of InGaZnO₄, In₂O₃ and ZnO, three of them at a mean-value point, the higher cutoff and finer grids changed none by over 4%. In narrower gaps the spin reaches further, and the errors are larger: for Se⁺ in Si, in PBEsol, 512 sites on a mesh changed the nearest Si's coupling by about 20%, and a weaker one by over a factor of two. Each PAW file was tested on a few small radicals or free ions, against all-electron X2C in PySCF in the same functional, with the coupling's operator by our own code. Each isotope below has VASP's error in a for the worst test with s-like spin, and for the worst with pure p or d spin, whose a comes from polarisation alone, where there was such a test. Those errors are percentages of the all-electron HSE06 value, and a positive one lies on the side away from zero. With p or d spin, much of r²SCAN's and PBEsol's difference from HSE06 in a is this error in the core's treatment, so b and the atoms' spins compare the functionals more fairly. The field gradients weren't tested in that way. Quadrupole couplings of B, Zn, Ga, Ge and In may be somewhat off. Searching 61 defects again, with three times the random moves, found a lower state at 7 of their 183 stable charges (4%).", "definitions": "Couplings are for H = S·A·I, with the state's whole spin S, and include the sign of the isotope's magnetic moment. The isotropic part a is the contact term. The axial part b is half of the dipolar principal value of largest size, so an axial tensor has a + 2b along its axis and a − b across it. At g = 2, 28.0 MHz splits a line by 1 mT. Vzz is the electric field gradient's principal value of largest size, and η is |Vxx − Vyy|/|Vzz|. In the methods other than HSE06, b and Vzz are from the principal values whose axes lie nearest to HSE06's. An atom's spin is the net spin, in electrons, of all the space that is nearer to it than to any other atom, so a vacancy's is shared among its neighbours. The parts by angular momentum are those within its PAW sphere, which misses much of a diffuse orbital and can take in some of a neighbour's. Places are in Å from the defect's middle. They and the axes are in the Cartesian frame of the primitive cell below. A small v is a vacancy.", "notes": ["The search's lowest state has opposed spins, whose couplings one determinant can't give, so the state with those spins parallel is given by our choice.", "Another state, with Sz = 1/2, was relaxed too, and in HSE06 lies 0.03 eV below this one, which is too close to tell which is the ground state. That one has opposed spins, and so is a mixture of spin states, whose own energies usually lie further apart."], "structure_in_HSE06": {"in_words": "One F lies on a 4-fold site of N, with 3 Ga at 2.09 to 2.14 Å. A 4-fold site of Ga is empty, 2.16 Å from the F.", "atoms_as_element_x_y_z_spin": ["F -0.88 -0.51 -0.35 0.01", "Ga -2.48 0.60 0.41 0.00", "Ga -0.72 -2.45 0.41 0.00", "Ga -0.71 -0.41 -2.48 0.00", "N 0.89 2.60 -0.37 0.88", "N 2.69 -0.53 -0.37 0.88", "N 0.89 0.51 2.57 0.87"]}, "spin_on_all_atoms_by_element": {"HSE06": {"F": 0.01, "Ga": -0.03, "N": 3.02}, "DD-PBE0": {"F": 0.01, "Ga": -0.02, "N": 3.01}, "r²SCAN": {"F": 0.01, "Ga": -0.04, "N": 3.03}, "PBEsol": {"F": 0.01, "Ga": 0.02, "N": 2.98}, "PBEsol on the mesh": {"F": 0.01, "Ga": 0.02, "N": 2.97}}, "isotopes": {"¹⁹F": {"I": "1/2", "γ/2π_MHz/T": 40.078, "natural_abundance_percent": 100.0, "tests_on_radicals": {"with s-like spin": {"all_electron_a_in_HSE06_MHz": 999, "VASP's_error_percent": {"HSE06": -1, "r²SCAN": 7, "PBEsol": 0}}, "with pure p spin": {"all_electron_a_in_HSE06_MHz": 153, "VASP's_error_percent": {"HSE06": 32, "r²SCAN": 205, "PBEsol": 59}}, "VASP's_error_in_b_in_HSE06_percent": 1}}, "¹⁴N": {"I": "1", "γ/2π_MHz/T": 3.078, "Q_barn": 0.02044, "natural_abundance_percent": 99.632, "tests_on_radicals": {"with s-like spin": {"all_electron_a_in_HSE06_MHz": 127, "VASP's_error_percent": {"HSE06": 2, "r²SCAN": 13, "PBEsol": 5}}, "with pure p spin": {"all_electron_a_in_HSE06_MHz": 26.2, "VASP's_error_percent": {"HSE06": 6, "r²SCAN": 67, "PBEsol": 22}}, "VASP's_error_in_b_in_HSE06_percent": 3}}, "⁶⁹Ga": {"I": "3/2", "γ/2π_MHz/T": 10.248, "Q_barn": 0.171, "natural_abundance_percent": 60.108, "tests_on_radicals": {"with s-like spin": {"all_electron_a_in_HSE06_MHz": 1783, "VASP's_error_percent": {"HSE06": -1, "r²SCAN": -3, "PBEsol": 0}}, "with pure p spin": {"all_electron_a_in_HSE06_MHz": -310, "VASP's_error_percent": {"HSE06": 22, "r²SCAN": 31, "PBEsol": 5}}, "VASP's_error_in_b_in_HSE06_percent": -2}}}, "about_the_shells": "No symmetry was imposed on the runs. The approximate point group has those of the crystal's operations that keep the nearby atoms within 0.07 Å (0.2 Å in a flexible network, if its bonds match), and the main spins and their couplings within 15%, in HSE06 or on a mesh if one was run. Spins and tensors are averaged over it, since the supercell and its k-point often have less symmetry than the defect. Where they split like nuclei by more than that, the group found is too low. A shell is the nuclei of one element that lie about as far from the defect's middle and whose principal values match within about 5% of the largest, by symmetry or by chance. Its values are their mean, and its place, neighbours and axis are those of one of them. Only the defect's own atoms, those with the most spin and the most strongly coupled are given, and none that lies nearly as close to the defect's image in the next cell. The values are for one frozen structure, whose spin can be gathered on fewer atoms than ESR finds. A real centre that hops or tunnels between like distortions shows their average, and one on another of the host's sites may differ.", "approximate_point_group": "Cs", "shells": [{"nucleus": "¹⁹F", "count": 1, "role": "the defect's own", "place_Å": "-0.88 -0.51 -0.35", "from_the_nearest_atom_with_the_most_spin_Å": 3.56, "neighbours": "3 Ga at 2.09 to 2.14 Å", "spin_on_each_atom": {"HSE06": 0.007, "DD-PBE0": 0.007, "r²SCAN": 0.007, "PBEsol": 0.006, "PBEsol on the mesh": 0.008}, "spin_in_its_sphere_in_HSE06": {"p": 0.003}, "isotropic_a_MHz": {"PBEsol": -3.56, "PBEsol on the mesh": -0.71}, "core's_part_of_a_in_HSE06_MHz": -1.39, "axial_b_MHz": {"HSE06": 2.2, "DD-PBE0": 2.28, "r²SCAN": 2.57, "PBEsol": 2.16, "PBEsol on the mesh": 2.38}, "principal_values_in_HSE06_MHz": [4.67, -2.17, -1.71], "axis_of_b_in_HSE06": "0.82 0.47 0.33"}, {"nucleus": "¹⁴N", "count": 3, "role": "the one with the most spin in HSE06", "place_Å": "2.69 -0.53 -0.37", "neighbours": "3 Ga at 1.93 to 1.94 Å", "spin_on_each_atom": {"HSE06": 0.879, "DD-PBE0": 0.861, "r²SCAN": 0.85, "PBEsol": 0.698, "PBEsol on the mesh": 0.743}, "spin_in_its_sphere_in_HSE06": {"s": 0.023, "p": 0.549}, "isotropic_a_MHz": {"HSE06": 11.1, "DD-PBE0": 10.2, "r²SCAN": 19.8, "PBEsol": 7.7, "PBEsol on the mesh": 8.02}, "core's_part_of_a_in_HSE06_MHz": -13.3, "axial_b_MHz": {"HSE06": 13.1, "DD-PBE0": 12.9, "r²SCAN": 12.8, "PBEsol": 10.1, "PBEsol on the mesh": 10.9}, "principal_values_in_HSE06_MHz": [37.2, -1.95, -1.88], "axis_of_b_in_HSE06": "0.82 -0.47 -0.32", "quadrupole_coupling_eQVzz/h_MHz": {"HSE06": 4.53, "DD-PBE0": 4.4, "r²SCAN": 4.25, "PBEsol": 2.84, "PBEsol on the mesh": 3.29}, "η_in_HSE06": 0.03}, {"nucleus": "⁶⁹Ga", "count": 2, "place_Å": "-0.75 3.29 0.38", "from_the_nearest_atom_with_the_most_spin_Å": 1.93, "neighbours": "4 N at 1.93 to 1.94 Å", "spin_on_each_atom": {"HSE06": -0.004, "DD-PBE0": -0.003, "r²SCAN": -0.006, "PBEsol": 0.0, "PBEsol on the mesh": 0.0}, "spin_in_its_sphere_in_HSE06": {"s": -0.006, "p": -0.011, "d": 0.01}, "isotropic_a_MHz": {"HSE06": -36.2, "DD-PBE0": -35.1, "r²SCAN": -38.1, "PBEsol": -31.3, "PBEsol on the mesh": -31.9}, "axial_b_MHz": {"HSE06": -0.4, "DD-PBE0": -0.47, "r²SCAN": -0.38, "PBEsol": -0.67, "PBEsol on the mesh": -0.7}, "principal_values_in_HSE06_MHz": [-37.0, -35.8, -35.8], "axis_of_b_in_HSE06": "0.31 0.42 0.85", "quadrupole_coupling_eQVzz/h_MHz": {"HSE06": 8.47, "DD-PBE0": 8.35, "r²SCAN": 7.9, "PBEsol": 6.73, "PBEsol on the mesh": 7.4}, "η_in_HSE06": 0.77}, {"nucleus": "⁶⁹Ga", "count": 1, "place_Å": "-0.75 -0.43 2.96", "from_the_nearest_atom_with_the_most_spin_Å": 1.93, "neighbours": "4 N at 1.93 to 1.94 Å", "spin_on_each_atom": {"HSE06": -0.004, "DD-PBE0": -0.004, "r²SCAN": -0.006, "PBEsol": -0.001, "PBEsol on the mesh": -0.001}, "spin_in_its_sphere_in_HSE06": {"s": -0.006, "p": -0.011, "d": 0.01}, "isotropic_a_MHz": {"HSE06": -35.6, "DD-PBE0": -34.3, "r²SCAN": -37.0, "PBEsol": -30.2, "PBEsol on the mesh": -31.2}, "axial_b_MHz": {"HSE06": -0.3, "DD-PBE0": -0.37, "r²SCAN": -0.24, "PBEsol": -0.54, "PBEsol on the mesh": -0.61}, "principal_values_in_HSE06_MHz": [-36.2, -35.5, -35.2], "axis_of_b_in_HSE06": "-0.50 0.87 0.00", "quadrupole_coupling_eQVzz/h_MHz": {"HSE06": 7.7, "DD-PBE0": 7.56, "r²SCAN": 7.2, "PBEsol": 6.03, "PBEsol on the mesh": 6.64}, "η_in_HSE06": 0.83}, {"nucleus": "⁶⁹Ga", "count": 2, "place_Å": "4.12 0.55 0.38", "from_the_nearest_atom_with_the_most_spin_Å": 1.93, "neighbours": "4 N at 1.93 to 1.94 Å", "spin_on_each_atom": {"HSE06": -0.004, "DD-PBE0": -0.004, "r²SCAN": -0.006, "PBEsol": -0.001, "PBEsol on the mesh": -0.001}, "spin_in_its_sphere_in_HSE06": {"s": -0.006, "p": -0.011, "d": 0.01}, "isotropic_a_MHz": {"HSE06": -35.2, "DD-PBE0": -34.2, "r²SCAN": -37.1, "PBEsol": -31.2, "PBEsol on the mesh": -31.8}, "axial_b_MHz": {"HSE06": -0.35, "DD-PBE0": -0.42, "r²SCAN": -0.32, "PBEsol": -0.77, "PBEsol on the mesh": -0.77}, "principal_values_in_HSE06_MHz": [-35.9, -35.1, -34.7], "axis_of_b_in_HSE06": "0.08 -0.49 0.87", "quadrupole_coupling_eQVzz/h_MHz": {"HSE06": 11.7, "DD-PBE0": 11.6, "r²SCAN": 11.1, "PBEsol": 10.3, "PBEsol on the mesh": 10.7}, "η_in_HSE06": 0.35}, {"nucleus": "⁶⁹Ga", "count": 2, "place_Å": "2.49 -0.42 -2.29", "from_the_nearest_atom_with_the_most_spin_Å": 1.94, "neighbours": "4 N at 1.93 to 1.94 Å", "spin_on_each_atom": {"HSE06": -0.002, "DD-PBE0": -0.001, "r²SCAN": -0.004, "PBEsol": 0.001, "PBEsol on the mesh": 0.001}, "spin_in_its_sphere_in_HSE06": {"s": -0.006, "p": -0.01, "d": 0.01}, "isotropic_a_MHz": {"HSE06": -32.9, "DD-PBE0": -32.0, "r²SCAN": -35.3, "PBEsol": -29.2, "PBEsol on the mesh": -29.9}, "axial_b_MHz": {"HSE06": 1.16, "DD-PBE0": 1.17, "r²SCAN": 1.13, "PBEsol": 1.12, "PBEsol on the mesh": 1.17}, "principal_values_in_HSE06_MHz": [-34.6, -33.6, -30.6], "axis_of_b_in_HSE06": "0.67 -0.41 0.61", "quadrupole_coupling_eQVzz/h_MHz": {"HSE06": 9.52, "DD-PBE0": 9.16, "r²SCAN": 8.42, "PBEsol": 6.19, "PBEsol on the mesh": 6.77}, "η_in_HSE06": 0.63}, {"nucleus": "⁶⁹Ga", "count": 2, "place_Å": "2.53 -0.44 2.96", "from_the_nearest_atom_with_the_most_spin_Å": 1.94, "neighbours": "4 N at 1.93 to 1.95 Å", "spin_on_each_atom": {"HSE06": -0.005, "DD-PBE0": -0.004, "r²SCAN": -0.006, "PBEsol": -0.001, "PBEsol on the mesh": -0.001}, "spin_in_its_sphere_in_HSE06": {"s": -0.006, "p": -0.011, "d": 0.009}, "isotropic_a_MHz": {"HSE06": -33.7, "DD-PBE0": -32.6, "r²SCAN": -35.2, "PBEsol": -28.9, "PBEsol on the mesh": -29.7}, "axial_b_MHz": {"HSE06": -0.32, "DD-PBE0": -0.4, "r²SCAN": -0.29, "PBEsol": -0.59, "PBEsol on the mesh": -0.67}, "principal_values_in_HSE06_MHz": [-34.4, -33.7, -33.1], "quadrupole_coupling_eQVzz/h_MHz": {"HSE06": 12.6, "DD-PBE0": 12.4, "r²SCAN": 12.0, "PBEsol": 10.9, "PBEsol on the mesh": 11.4}, "η_in_HSE06": 0.16}, {"nucleus": "¹⁴N", "count": 2, "place_Å": "5.67 -0.41 -0.29", "from_the_nearest_atom_with_the_most_spin_Å": 2.98, "neighbours": "4 Ga at 1.94 to 1.96 Å", "spin_on_each_atom": {"HSE06": 0.043, "DD-PBE0": 0.047, "r²SCAN": 0.052, "PBEsol": 0.069, "PBEsol on the mesh": 0.066}, "spin_in_its_sphere_in_HSE06": {"s": 0.002, "p": 0.032}, "isotropic_a_MHz": {"HSE06": 1.64, "DD-PBE0": 1.54, "r²SCAN": 2.0, "PBEsol": 1.32, "PBEsol on the mesh": 1.24}, "core's_part_of_a_in_HSE06_MHz": -0.78, "axial_b_MHz": {"HSE06": 0.82, "DD-PBE0": 0.88, "r²SCAN": 0.97, "PBEsol": 1.13, "PBEsol on the mesh": 1.11}, "principal_values_in_HSE06_MHz": [3.28, 0.82, 0.81], "axis_of_b_in_HSE06": "0.99 -0.10 -0.05", "quadrupole_coupling_eQVzz/h_MHz": {"HSE06": 0.13, "DD-PBE0": 0.16, "r²SCAN": 0.19, "PBEsol": 0.25, "PBEsol on the mesh": 0.26}, "η_in_HSE06": 0.75}], "agreement_between_methods": {"about": "Each is against HSE06. The overlap is 1 − Σ|s − s′|/Σ(|s| + |s′|) over all atoms, and is 1 where their spins are the same. The counts and the mean are over the shells above that have a principal value of 5 MHz or more in HSE06, and the mean is of the changes' sizes, in the principal value whose axis lies nearest to that of HSE06's largest.", "DD-PBE0": {"overlap_of_the_atoms'_spins": 0.98, "shells_with_the_same_sign_of_a": "6 of 6", "same_strongest_shell": false, "mean_change_in_the_largest_principal_value_percent": 3}, "r²SCAN": {"overlap_of_the_atoms'_spins": 0.97, "shells_with_the_same_sign_of_a": "6 of 6", "same_strongest_shell": true, "mean_change_in_the_largest_principal_value_percent": 8}, "PBEsol": {"overlap_of_the_atoms'_spins": 0.82, "shells_with_the_same_sign_of_a": "6 of 6", "same_strongest_shell": false, "mean_change_in_the_largest_principal_value_percent": 14}}, "host_crystal": {"space_group": "P6_3mc", "primitive_cell_Å": ["3.1839 0.0000 0.0000", "-1.5920 2.7574 0.0000", "0.0000 0.0000 5.1846"], "supercell_matrix": [[3, -1, 1], [-2, -3, 2], [1, -2, -2]], "nearest_image_Å": 12.6}, "run_times": ["a rough start in PBEsol or PBEsol+U, an HSE06 relaxation, and the couplings in HSE06 and then in the three other methods, and in PBEsol on a mesh, in VASP (155 atoms): 6,010 s on 32 vCPUs (Intel Xeon).", "a rough start in PBEsol or PBEsol+U and an HSE06 relaxation of the other state, in VASP (155 atoms): 3,344 s on 32 vCPUs (AMD EPYC)."]}